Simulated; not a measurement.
{"formula": "C12H18CdN2O6", "space_group": "C2/c", "property": "orbital make-up of the electronic states", "method": {"name": "r²SCAN+rVV10, with Löwdin's projections of the states", "program": "our DFT code", "known_error": "In our tests on 61 crystals, our DFT code and VASP agreed within 0.05 eV on a centre and 1 point on a share nine times in ten, but another choice of orbitals often changes a share by 10 to 60% of itself, and typically moves a centre by 0.1 eV, or by 0.3 for an early metal's d and 0.7 for a metal's p."}, "notes": ["Our DFT code projects the states on free atoms' orbitals, made orthogonal by Löwdin's method, and our own script averages over energy, so counts and shares are approximate.", "A shell's centre is the mean energy of the middle 80% of its filled states, over all its element's atoms, and its marks are the means around their 10% and 90% points. Its count includes its share of the bonds, so a formally empty shell has one too.", "What a shell has below the lowest energy that is counted, as in the 2s bands of N, O and F, is left out, so its count can be short.", "In our tests against measurement (in arXiv:1505.05245 and arXiv:2007.11150), r²SCAN put the d states of Zn and Cd 1.6 to 3.2 eV too high.", "Energies are from the valence-band top, and states are counted down to −12 eV, or −17 for Cd 4d. A shell may have gaps between its marks, so its centre is a mean and needn't be a level. Weight in a distant band can pull a mark far out, and the centre too.", "The shares of the highest filled and the lowest empty state are means over any states that are degenerate with them. Those within 0.3 eV can differ, since a flatter band nearby can outweigh that state.", "The rest of the states lies in shells that aren't named, such as most elements' outer s, or in no orbital, as between the atoms. Most metals' empty p shells aren't projected on, so their neighbours' counts and shares take in part of that weight.", "The remaining notes are on the crystal's structure and ground state.", "The gap in r²SCAN+rVV10 is typically 20 to 30% too narrow, by our tests."], "caution": "The crystal's structure or ground state is in some doubt; see the notes after the results.", "structure": {"cell": {"a": 10.963, "b": 13.741, "c": 9.678, "beta": 115.29}, "sites": [["N", "8f", 0.055, 0.1794, 0.4008], ["H", "8f", 0.0426, 0.5105, 0.3921], ["H", "8f", 0.0548, 0.3486, 0.5244], ["H", "8f", 0.1091, 0.4442, 0.1905], ["H", "8f", 0.1086, 0.2352, 0.8728], ["H", "8f", 0.1228, 0.1099, 0.5848], ["H", "8f", 0.1798, 0.3661, 0.4609], ["H", "8f", 0.137, 0.387, 0.7659], ["H", "8f", 0.154, 0.322, 0.021], ["H", "8f", 0.2232, 0.1824, 0.2098], ["Cd", "4e", 0, 0.0376, 0.25], ["C", "8f", 0.0034, 0.4448, 0.173], ["C", "8f", 0.0327, 0.2632, 0.3345], ["C", "8f", 0.0707, 0.3568, 0.4212], ["C", "8f", 0.1842, 0.0624, 0.0569], ["C", "8f", 0.1908, 0.2816, 0.9489], ["C", "8f", 0.2277, 0.3537, 0.8538], ["O", "8f", 0.1157, 0.1811, 0.5566], ["O", "8f", 0.1416, 0.0034, 0.1279], ["O", "8f", 0.1622, 0.0529, 0.9193]], "relaxed_in": "r²SCAN+rVV10", "starting_structure": "a measured one from the Crystallography Open Database"}, "values": {"filled_shells": {"N 2p": {"electrons_per_atom": 3.3, "centre_eV": -4.59, "lower_mark_eV": -8.1, "upper_mark_eV": -0.4}, "H 1s": {"electrons_per_atom": 0.7, "centre_eV": -4.71, "lower_mark_eV": -9.3, "upper_mark_eV": -1.9}, "Cd 4d": {"electrons_per_atom": 10.0, "centre_eV": -6.2, "lower_mark_eV": -7.6, "upper_mark_eV": -4.5}, "C 2p": {"electrons_per_atom": 2.7, "centre_eV": -4.53, "lower_mark_eV": -8.4, "upper_mark_eV": -1.7}, "O 2p": {"electrons_per_atom": 4.7, "centre_eV": -3.5, "lower_mark_eV": -7.8, "upper_mark_eV": -0.5}}, "shares_within_0.3_eV_of_the_valence_band_top_percent": {"O 2p": 46, "N 2p": 30, "C 2p": 19, "H 1s": 3, "the rest": 1}, "shares_within_0.3_eV_of_the_conduction_band_bottom_percent": {"N 2p": 47, "C 2p": 32, "O 2p": 13, "H 1s": 5, "the rest": 4}, "shares_of_the_highest_filled_state_percent": {"O 2p": 47, "N 2p": 29, "C 2p": 20, "H 1s": 3, "the rest": 1}, "shares_of_the_lowest_empty_state_percent": {"N 2p": 46, "C 2p": 30, "O 2p": 14, "H 1s": 5, "the rest": 5}}, "ground_state": {"method": "r²SCAN+rVV10", "program": "our DFT code", "energy_above_hull_meV_per_atom": 200, "magnetic_order": "none"}, "notes_on_the_results": {"notes": ["The remaining notes are on the crystal's structure and ground state.", "Its volume ends 6% smaller than in the measured structure from which it began."]}, "run_times": {"this_property": ["Our DFT code, r²SCAN+rVV10 single point with density of states (78 atoms, 3×3×3 k-mesh, 7×7×7 k-mesh for the density of states): 2.2 min on 16 vCPUs (AMD EPYC)."]}}